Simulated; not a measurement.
{"material": "GaSe-type AlSe on GaSe, parallel", "series": ["One layer on GaSe, parallel, on a common lattice: the upper layer changes", "GaSe-type AlSe on one layer, parallel, on a common lattice: the lower layer changes"], "method": "Plane-wave PAW DFT in VASP, with static nuclei and a dipole correction, for a free-standing stack. It's relaxed in r²SCAN+rVV10 at 480 eV and 12×12 k-points, and again in each of rev-vdW-DF2, optB86b-vdW and LDA, on that method's own lattice. The layers are strained to one lattice, at which their tensions cancel, so there is no moiré. HSE06-D3(BJ) gives single points on the r²SCAN+rVV10 structures, at 350 eV and 9×9 k-points. Levels are generalised Kohn–Sham ones, on the mesh and the lines of symmetry, or for HSE06 on its mesh and at the main method's edges and valleys. Spin–orbit coupling is left out unless it's named, and starts with spin were tried in r²SCAN+rVV10. Each layer's type of structure is assumed, and it may never have been made in that form. The whole upper layer is shifted along the cell's long diagonal, and at each shift only its mean place in the plane is held. Each stacking keeps its symmetry, which in the hollows is threefold. Barriers and stresses are read from a Fourier series through those energies and slopes. Real bilayers switch by moving their walls, so the barrier gives no coercive field. The FFT grids are set by hand, so that compared runs share them, and VASP warns wherever one is under its accurate size.", "definitions": "In the eclipsed stacking the facing anions lie over each other, and the hollow ones are a third and two thirds of the cell's long diagonal from it. A stacking's letters are its planes' sites from the bottom, with capitals for the anions and a space between layers. Two layers are parallel if the sites run the same way from the first plane of each to its second. The binding energy is against the layers alone on the same lattice, per area of one interface, and a spacing is between the facing planes of atoms. The potential's step is the electrostatic potential in the vacuum above less that below, and so is positive where the dipole points up. An electron's vacuum level is that much higher below than above. The polarisation is the dipole per area, which is ε₀ times the step. The moved electrons are those that cross the middle of a gap as the layers are put together.", "known_errors": ["Against measurements, r²SCAN+rVV10's mean absolute error, as a share of their mean, is 16% for the steps of BN's and four dichalcogenides' parallel stacks of 2 to 6 layers (chiefly Wang et al., arXiv:2108.07659, and Cao et al., arXiv:2407.20303; 14 values, mostly too low; 18% in changes between like cases, with 13 of 16 the right way; mark met); 2.8% for a BN bilayer's steps up to 1.7 GPa (arXiv:2609.30491; 5 values, mostly too high; 13% in changes between like cases, with 10 of 10 the right way; mark met); 6% for the splittings at K between the layers of WSe₂ (2 values; 36% in changes between like cases, with 1 of 1 the right way; mark met); 7% for bilayers' shear modes (10 values, mostly too low; 29% in changes between like cases, with 4 of 4 the right way; mark met); 6% for their breathing modes (7 values, mostly too low; 48% in changes between like cases, with 5 of 5 the right way; mark met); 51% for a shear wall's width in WS₂ (Weston et al., arXiv:1911.12664, who don't define it; 1 value, too high; mark missed); 0.3% for hexagonal layers' lattice constants, against their bulk crystals' (11 values, mostly too high; 2.2% in changes between like cases, with 53 of 53 the right way; mark met); 1.6% for the distances between layers' middles, against their bulk crystals' (13 values, mostly too high; 3.4% in changes between like cases, with 67 of 67 the right way; mark met). The marks are our own, and were set beforehand.", "Barriers and binding energies weren't checked against measurements. In an early sample of these bilayers, the bridge's energy differs from the RPA's by 6% (40 cases, and 30% at worst) in r²SCAN+rVV10, and by 77% (40 cases, mostly above, and 124% at worst) in HSE06-D3(BJ). Neither the RPA nor HSE06-D3(BJ) has its own spacings, on which that energy depends steeply.", "The LDA has no long-range dispersion. Its binding energies in an early sample of bilayers differ from r²SCAN+rVV10's by 34% (144 cases, mostly below, and 50% at worst).", "In an early sample, Quantum ESPRESSO differs from VASP by 7% (47 cases, mostly below, and at worst −9.9 against +1.9 mV) in the step, and 11% (56 cases, mostly below, and 18% at worst) in the bridge's energy. Each such percentage is the sum of the differences' sizes over the sum of the values'. A later case can differ by more than the sample's worst.", "A Janus layer's own step differs between the codes through Quantum ESPRESSO's potentials, which were made for PBE. In one MoSSe layer its step is 11% under VASP's with PseudoDojo's and 5% over with SG15's, while harder potentials move VASP's by under 2%.", "Band edges and gaps weren't checked against measurements. These methods' gaps, HSE06's included, are usually under a free layer's quasiparticle gap."], "layers_from_the_bottom": [{"layer": "GaSe", "structure": "of GaSe's type", "r²SCAN+rVV10": {"own_lattice_constant_A": 3.751, "strain_percent": -0.13, "size_of_its_own_step_V": 0.0}}, {"layer": "GaSe-type AlSe", "structure": "of GaSe's type", "r²SCAN+rVV10": {"own_lattice_constant_A": 3.741, "strain_percent": 0.13, "size_of_its_own_step_V": 0.0}}], "symmetry": "The two hollow stackings aren't related by symmetry, so they can differ in energy, and their dipoles needn't be opposite.", "lattice_constant_A": {"r²SCAN+rVV10": 3.746, "rev-vdW-DF2": 3.769, "optB86b-vdW": 3.761, "LDA": 3.701}, "binding_energy_in_the_lower_hollow_meV_per_A2": {"r²SCAN+rVV10": 14.42, "LDA": 8.57}, "stackings": {"first hollow": {"sites": "AbbA BccB", "spacing_A": {"r²SCAN+rVV10": 3.343, "rev-vdW-DF2": 3.246, "optB86b-vdW": 3.248, "LDA": 3.145}, "potential's_step_mV": {"r²SCAN+rVV10": 25.8, "rev-vdW-DF2": 23.3, "optB86b-vdW": 23.5, "LDA": 29.0, "HSE06-D3(BJ)": 17.2}, "upward_force_left_on_the_upper_layer_eV_per_A_per_cell": {"HSE06-D3(BJ)": -0.08}, "electrons_moved_up_1e12_per_cm2": {"r²SCAN+rVV10": [-0.41]}, "shear_mode_of_rigid_layers_per_cm": {"r²SCAN+rVV10": 13.6, "optB86b-vdW": 14.2, "LDA": 14.4}, "breathing_mode_of_rigid_layers_per_cm": {"r²SCAN+rVV10": 26.4, "rev-vdW-DF2": 27.4, "optB86b-vdW": 27.5, "LDA": 26.9}, "gap_eV": {"r²SCAN+rVV10": 1.917, "rev-vdW-DF2": 1.608, "rev-vdW-DF2 with spin–orbit coupling": 1.58, "optB86b-vdW": 1.631, "LDA": 1.488, "HSE06": 2.303}, "valence_and_conduction_edges_against_the_vacuum_above_eV": {"r²SCAN+rVV10": [-5.763, -3.847], "rev-vdW-DF2": [-5.712, -4.104], "rev-vdW-DF2 with spin–orbit coupling": [-5.684, -4.104], "optB86b-vdW": [-5.684, -4.053], "LDA": [-5.671, -4.183], "HSE06": [-6.032, -3.729]}, "their_places": {"r²SCAN+rVV10": ["0.18 of the way from Γ to K, with 59% and 41% on the layers from the bottom", "M, with 14% and 86% on the layers from the bottom"], "rev-vdW-DF2 with spin–orbit coupling": ["0.14 of the way from Γ to K, with 61% and 39% on the layers from the bottom", "M, with 29% and 71% on the layers from the bottom"], "HSE06": ["0.18 of the way from Γ to K, with 60% and 40% on the layers from the bottom", "M, with 10% and 90% on the layers from the bottom"]}}, "second hollow": {"sites": "AbbA CaaC", "energy_over_the_first_hollow_meV_per_cell": {"r²SCAN+rVV10": -0.06, "rev-vdW-DF2": -0.56, "optB86b-vdW": -0.49, "LDA": -0.94, "HSE06-D3(BJ)": -0.61}, "spacing_A": {"r²SCAN+rVV10": 3.342, "rev-vdW-DF2": 3.242, "optB86b-vdW": 3.245, "LDA": 3.136}, "potential's_step_mV": {"r²SCAN+rVV10": 40.8, "rev-vdW-DF2": 49.8, "optB86b-vdW": 48.6, "LDA": 60.5, "HSE06-D3(BJ)": 30.2}, "upward_force_left_on_the_upper_layer_eV_per_A_per_cell": {"HSE06-D3(BJ)": -0.081}, "electrons_moved_up_1e12_per_cm2": {"r²SCAN+rVV10": [-1.19]}, "shear_mode_of_rigid_layers_per_cm": {"r²SCAN+rVV10": 13.6, "optB86b-vdW": 14.3, "LDA": 14.8}, "breathing_mode_of_rigid_layers_per_cm": {"r²SCAN+rVV10": 26.3, "rev-vdW-DF2": 27.3, "optB86b-vdW": 27.4, "LDA": 26.9}, "gap_eV": {"r²SCAN+rVV10": 1.903, "rev-vdW-DF2": 1.572, "rev-vdW-DF2 with spin–orbit coupling": 1.546, "optB86b-vdW": 1.596, "LDA": 1.453, "HSE06": 2.29}, "valence_and_conduction_edges_against_the_vacuum_above_eV": {"r²SCAN+rVV10": [-5.753, -3.85], "rev-vdW-DF2": [-5.693, -4.122], "rev-vdW-DF2 with spin–orbit coupling": [-5.667, -4.121], "optB86b-vdW": [-5.666, -4.07], "LDA": [-5.646, -4.193], "HSE06": [-6.022, -3.733]}, "their_places": {"r²SCAN+rVV10": ["0.18 of the way from Γ to K, with 60% and 40% on the layers from the bottom", "M, with 21% and 79% on the layers from the bottom"], "rev-vdW-DF2 with spin–orbit coupling": ["0.14 of the way from Γ to K, with 62% and 38% on the layers from the bottom", "M, with 36% and 64% on the layers from the bottom"], "HSE06": ["0.18 of the way from Γ to K, with 61% and 39% on the layers from the bottom", "M, with 16% and 84% on the layers from the bottom"]}}, "bridge": {"sites": "midway between the hollows", "energy_over_the_first_hollow_meV_per_cell": {"r²SCAN+rVV10": 12.77, "LDA": 12.81, "HSE06-D3(BJ)": 19.58}, "spacing_A": {"r²SCAN+rVV10": 3.456, "LDA": 3.27}, "potential's_step_mV": {"r²SCAN+rVV10": 29.2, "LDA": 39.0, "HSE06-D3(BJ)": 20.3}, "upward_force_left_on_the_upper_layer_eV_per_A_per_cell": {"HSE06-D3(BJ)": -0.079}}, "eclipsed": {"sites": "AbbA AbbA", "energy_over_the_first_hollow_meV_per_cell": {"r²SCAN+rVV10": 62.72, "LDA": 53.15, "HSE06-D3(BJ)": 97.9}, "spacing_A": {"r²SCAN+rVV10": 3.971, "rev-vdW-DF2": 3.866, "optB86b-vdW": 3.858, "LDA": 3.834}, "potential's_step_mV": {"r²SCAN+rVV10": 13.1, "rev-vdW-DF2": 19.4, "optB86b-vdW": 18.0, "LDA": 15.8, "HSE06-D3(BJ)": 7.6}, "upward_force_left_on_the_upper_layer_eV_per_A_per_cell": {"HSE06-D3(BJ)": -0.072}}}, "sliding_between_the_hollows": {"change_in_the_step_from_the_first_to_the_second_mV": {"r²SCAN+rVV10": 14.9, "rev-vdW-DF2": 26.5, "optB86b-vdW": 25.1, "LDA": 31.5, "HSE06-D3(BJ)": 13.0}, "half_the_change_in_polarisation_pC_per_m": {"r²SCAN+rVV10": 0.066, "rev-vdW-DF2": 0.117, "optB86b-vdW": 0.111, "LDA": 0.139, "HSE06-D3(BJ)": 0.058}, "methods_agree_on_that_change's_sign": "yes", "methods_agree_on_the_lower_hollow": "too small to tell in some", "barrier_from_the_lower_hollow_meV_per_cell": {"r²SCAN+rVV10": 12.84, "LDA": 13.76}, "barrier_from_the_lower_hollow_meV_per_A2": {"r²SCAN+rVV10": 1.057, "LDA": 1.16}, "barrier_from_the_higher_hollow_meV_per_cell": {"r²SCAN+rVV10": 12.78, "LDA": 12.81}, "largest_shear_stress_out_of_the_lower_hollow_MPa": {"r²SCAN+rVV10": 242.0, "LDA": 275.0}}, "r²SCAN+rVV10_along_the_long_diagonal": {"shift_from_the_eclipsed_stacking_A": [0.0, 1.081, 2.163, 2.704, 3.244, 3.785, 4.326, 5.407], "energy_meV_per_cell": [62.72, 38.83, 0.0, 7.22, 12.77, 7.17, -0.06, 38.81], "spacing_A": [3.971, 3.696, 3.343, 3.403, 3.456, 3.402, 3.342, 3.696], "potential's_step_mV": [13.1, 19.9, 25.8, 26.5, 29.2, 35.9, 40.8, 21.8]}, "r²SCAN+rVV10_structure_in_the_second_hollow": {"cell_A": [[3.2442, -1.873, 0.0], [3.2442, 1.873, 0.0], [0.0, 0.0, 27.0]], "fractional_positions": {"Se": "0.0000 0.0000 0.2598; 0.0000 0.0000 0.4362; 0.6667 0.6667 0.5600; 0.6667 0.6667 0.7401", "Ga": "0.3333 0.3333 0.3030; 0.3333 0.3333 0.3931", "Al": "0.0000 0.0000 0.6023; 0.0000 0.0000 0.6978"}}, "run_times": ["r²SCAN+rVV10 relaxation in VASP, 10 runs (4 atoms): 70 to 407 s each on 8 vCPUs (AMD EPYC, Intel Xeon).", "r²SCAN+rVV10 relaxation in VASP, 5 runs (4 to 8 atoms): 359 to 711 s each on 16 vCPUs (AMD EPYC, Intel Xeon).", "r²SCAN+rVV10 relaxation in VASP, 6 runs (8 atoms): 539 to 794 s each on 32 vCPUs (AMD EPYC, Intel Xeon).", "r²SCAN+rVV10 single point and bands in VASP, 2 runs (8 atoms): 174 to 203 s each on 32 vCPUs (AMD EPYC).", "r²SCAN+rVV10 single points in VASP, 2 runs (8 atoms): 734 to 1,012 s each on 16 vCPUs (AMD EPYC).", "rev-vdW-DF2 relaxation in VASP, 13 runs (4 to 8 atoms): 37 to 477 s each on 8 vCPUs (AMD EPYC, Intel Xeon).", "rev-vdW-DF2 relaxation in VASP, 5 runs (8 atoms): 215 to 442 s each on 16 vCPUs (AMD EPYC, Intel Xeon).", "rev-vdW-DF2 single point and bands in VASP, 2 runs (8 atoms): 150 to 188 s each on 16 vCPUs (AMD EPYC).", "rev-vdW-DF2 single point and bands with spin–orbit coupling in VASP, 2 runs (8 atoms): 456 to 789 s each on 32 vCPUs (AMD EPYC).", "rev-vdW-DF2 single points in VASP, 2 runs (8 atoms): 464 to 469 s each on 8 vCPUs (AMD EPYC).", "optB86b-vdW relaxation in VASP, 13 runs (4 to 8 atoms): 54 to 320 s each on 8 vCPUs (AMD EPYC, Intel Xeon).", "optB86b-vdW relaxation in VASP, 5 runs (8 atoms): 178 to 390 s each on 16 vCPUs (AMD EPYC, Intel Xeon).", "optB86b-vdW single point and bands in VASP, 2 runs (8 atoms): 100 to 200 s each on 16 vCPUs (AMD EPYC, Intel Xeon).", "optB86b-vdW single points in VASP, 2 runs (8 atoms): 487 to 538 s each on 8 vCPUs (AMD EPYC).", "LDA relaxation in VASP, 13 runs (4 to 8 atoms): 20 to 192 s each on 8 vCPUs (AMD EPYC, Intel Xeon).", "LDA relaxation in VASP, 5 runs (8 atoms): 122 to 524 s each on 16 vCPUs (AMD EPYC, Intel Xeon).", "LDA single point and bands in VASP, 2 runs (8 atoms): 75 to 84 s each on 16 vCPUs (AMD EPYC).", "LDA single points in VASP, 2 runs (8 atoms): 245 to 398 s each on 8 vCPUs (AMD EPYC).", "HSE06-D3(BJ) single point in VASP, 4 runs (8 atoms): 1,703 to 2,151 s each on 32 vCPUs (AMD EPYC).", "r²SCAN+rVV10 single points with spin in VASP, 2 runs (8 atoms): 621 to 753 s each on 16 vCPUs (AMD EPYC, Intel Xeon).", "r²SCAN+rVV10 single points of the layers, together and alone, in VASP, 2 runs (8 atoms): 308 to 370 s each on 16 vCPUs (AMD EPYC)."]}